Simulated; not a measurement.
{"formula": "Fe2PdPt9", "space_group": "P4/mmm", "property": "plasma frequency and Fermi velocity", "method": {"name": "r²SCAN", "program": "The DFT code and BoltzTraP2 26.3.1", "known_error": "In our tests on 28 metals, its plasma frequencies missed the measured ones by 13% in the median and were mostly too high, most of all in the magnets Fe and FeSn, at 1.7 and 2.6 times the measured."}, "notes": ["BoltzTraP2 interpolated the bands from 1836 irreducible k-points. The sums over the Fermi surface are at 300 K, without spin–orbit coupling. The plasma frequency is Drude's, unscreened. All electrons are taken to have one mean free path λ, which isn't calculated. Correlations that make electrons heavier are left out.", "These are the figures of the magnetic order that is given, and can change much with that order.", "The remaining notes are on the crystal's structure and ground state.", "r²SCAN can give a metal moments that are too large, or that the real one lacks, and can choose the wrong order."], "structure": {"cell": {"a": 3.908, "c": 11.651}, "sites": [["Fe", "2g", 0, 0, 0.3304], ["Pd", "1a", 0, 0, 0], ["Pt", "1c", 0.5, 0.5, 0], ["Pt", "2e", 0, 0.5, 0.5], ["Pt", "2h", 0.5, 0.5, 0.3364], ["Pt", "4i", 0, 0.5, 0.1731]], "relaxed_in": "r²SCAN", "starting_structure": "a calculated one from the Alexandria database"}, "values": {"plasma_frequency_eV": 4.79, "rms_fermi_velocity_1e5_m_per_s": 4.28, "resistivity_times_mean_free_path_1e-16_ohm_m2": 10.3, "lowest_plasma_frequency_eV": 3.98, "highest_plasma_frequency_eV": 5.14, "resistivity_times_mean_free_path_along_best_axis_1e-16_ohm_m2": 9.02, "resistivity_times_mean_free_path_along_worst_axis_1e-16_ohm_m2": 14.5, "spin_polarisation_of_current_percent": 2}, "ground_state": {"method": "r²SCAN", "program": "dft", "energy_above_hull_meV_per_atom": 0, "magnetic_order": "ferromagnetic"}, "notes_on_the_results": {"notes": ["The plasma frequency is 5.14 eV in the ab plane and 3.98 along c, with a root mean square of 4.79.", "The resistivity times λ is 9.02 × 10⁻¹⁶ Ω m² in the ab plane and 14.5 along c, with a harmonic mean of 10.3.", "The mean plasma frequency is 3.41 eV for the majority spin and 3.36 eV for the minority spin, which add in squares. In these sums the two spins have 0.33 and 0.38 states per eV and atom, with root-mean-square velocities of 4.47 and 4.10 × 10⁵ m/s. With one relaxation time, the current's spin polarisation is 2%, in favour of the majority spin."]}, "run_times": {"this_property": ["r²SCAN single point with band energies, 16 runs (12 atoms, 648 k-points, spin-polarised): from 23 s (bands at 56 k-points) to 55 s (bands at 320 k-points) on 16 vCPUs (AMD EPYC), summing to 10 min.", "BoltzTraP2, band interpolation and Boltzmann transport, 5 runs (12 atoms, 22 bands): from 10 s (56 irreducible k-points) to 39 s (1,836 irreducible k-points) on 4 vCPUs (Intel Xeon), summing to 98 s.", "Together these used 2.9 vCPU-hours."]}}